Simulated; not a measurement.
{"formula": "CoRuSe2", "space_group": "P-4m2", "property": "one free layer's structure and bands, and the energy to peel it off the crystal", "method": {"name": "r²SCAN+rVV10", "program": "dft", "known_error": "In our tests its exfoliation energies lay within the wide scatter of measurements for three crystals and 35% under the one measurement for a fourth, and of gapless layers only graphene has been compared, whose work function it put 0.3 eV too low."}, "notes": ["The layer's values leave out spin–orbit coupling.", "The shortest contact between the crystal's layers is Se–Se.", "The layer was relaxed with about 14 Å of vacuum between its images, keeping its symmetry, and wasn't tested for distortions or unstable vibrations. Its cell is converged to about 0.3% by its stress, with any steps made between relaxations in fixed cells.", "The space group and the ground state are the bulk crystal's, as are the sizes of the errors in the later notes, though their warnings about the method hold for the layer too.", "The remaining notes are on the crystal's structure and ground state.", "r²SCAN puts the magnetic metals Cr, Fe and Co too low in energy beside many of their compounds, so this crystal's energy above the hull may be too high."], "values": {"exfoliation_energy_meV_per_Å2": 27.0, "exfoliation_energy_meV_per_atom": 96, "layer_band_gap_eV": 0.0, "layer_states_at_fermi_level_per_eV_per_atom": 0.36, "layer_work_function_eV": 4.05, "layer_magnetic_order": "none", "layer_thickness_between_outermost_nuclei_Å": 2.84, "layer_strain_when_freed_percent": -0.2, "layer_spacing_in_the_crystal_Å": 5.36, "shortest_contact_between_layers_Å": 3.68}, "structure": {"free_layer": {"layer_group_in_its_standard_setting": "p-4m2", "cell": {"a": 3.762, "b": 3.762, "gamma": 90.0}, "columns": ["element", "x", "y", "height_Å"], "atoms": [["Co", 0.0, 0.0, 0.0], ["Ru", 0.5, 0.5, 0.0], ["Se", 0.5, 0.0, -1.419], ["Se", 0.0, 0.5, 1.419]], "relaxed_in": "r²SCAN+rVV10"}, "bulk_crystal": {"cell": {"a": 3.769, "c": 5.356}, "sites": [["Co", "1a", 0, 0, 0], ["Ru", "1b", 0.5, 0.5, 0], ["Se", "2g", 0, 0.5, 0.2638]], "relaxed_in": "r²SCAN+rVV10", "starting_structure": "a calculated one from the Alexandria database"}}, "ground_state": {"method": "r²SCAN+rVV10", "program": "dft", "energy_above_hull_meV_per_atom": 218, "magnetic_order": "none"}, "run_times": {"this_property": ["r²SCAN+rVV10 single point, 5 runs (4 atoms): from 9 s (225 k-points, cell with vacuum) to 28 s (225 k-points, spin-polarised, cell with vacuum) on 4 vCPUs, summing to 1.7 min.", "r²SCAN+rVV10 single point (4 atoms, 2,925 k-points): 19 s on 16 vCPUs (AMD EPYC).", "r²SCAN+rVV10 relaxation in a fixed cell, 3 runs (4 atoms, 225 k-points, cell with vacuum): from 11 s (4 steps) to 15 s (3 steps) on 4 vCPUs (Intel Xeon), summing to 38 s.", "r²SCAN+rVV10 single point with band energies (4 atoms, 225 k-points, bands at 124 k-points, cell with vacuum): 20 s on 4 vCPUs (AMD EPYC).", "Together these used 16 vCPU-minutes."]}}